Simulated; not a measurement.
{"formula": "HfNi4Pt", "space_group": "F-43m", "property": "magnetic moments under pressure", "method": {"name": "r²SCAN, from cells of slightly less and more volume with the shape and atoms relaxed, at 0 K", "program": "dft", "known_error": "In our tests of r²SCAN on three strongly magnetic metals, the net moment's fall with pressure was within 12% of the measured one in two of them, but three times too small in YFe₂, and in 29 crystals whose d ln m/d ln V was 1 or more, another meta-GGA found no magnetic order in half, and typically differed by a factor of two in the rest."}, "notes": ["The values leave out spin–orbit coupling."], "caution": "The crystal's structure or ground state is in some doubt; see the notes after the results.", "structure": {"cell": {"a": 6.707}, "sites": [["Hf", "4a", 0, 0, 0], ["Ni", "16e", 0.624, 0.624, 0.624], ["Pt", "4c", 0.25, 0.25, 0.25]], "relaxed_in": "r²SCAN", "starting_structure": "a calculated one from the Open Quantum Materials Database"}, "values": {"log_moment_slope_with_log_volume": 2.08, "hydrostatic_bulk_modulus_GPa": 224}, "ground_state": {"method": "r²SCAN", "program": "dft", "energy_above_hull_meV_per_atom": 0, "magnetic_order": "ferromagnetic"}, "notes_on_the_results": {"notes": ["With 2% less and more volume (steps of 0.02 in ln V), and the shape and atoms relaxed, in the same magnetic order, the pressure changes by +4.68 and −4.26 GPa, which is a bulk modulus of 224 GPa.", "The integral of the spin density's size, which is 0.31 μB per atom, changes by −4.19% when squeezed and by +4.12% when stretched, so d ln m/d ln V is 2.08. The net moment changes by −0.040 and +0.038 μB per formula unit.", "The remaining notes are on the crystal's structure and ground state.", "DFT often gives a metal weak moments that the real one lacks, so this one's may not be real."]}, "run_times": {"this_property": ["r²SCAN relaxation in a fixed cell, 3 runs (6 atoms, 11×11×11 k-mesh, spin-polarised, 3 steps): 13 to 15 s each on 16 vCPUs (AMD EPYC), summing to 42 s."]}}